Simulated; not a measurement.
{"formula": "KAgMoBr6", "space_group": "C2/c", "property": "orbital make-up of the electronic states", "method": {"name": "r²SCAN+U+rVV10 (U = 2.7 eV on Mo), with Löwdin's projections of the states", "program": "our DFT code", "known_error": "In our tests on eleven compounds of Cr to Ni, VASP's U, which acts on other orbitals than our DFT code's, gave the d states 1 to 9 points more of the valence edge, in one made the lowest empty state another band's, and moved the d states' centre up by up to 0.4 eV and the anion's p down by up to 0.6 in the five where those were compared, while another choice of orbitals often changes a share by 10 to 60% of itself."}, "notes": ["Our DFT code projects the states on free atoms' orbitals, made orthogonal by Löwdin's method, and our own script averages over energy, so counts and shares are approximate.", "A shell's centre is the mean energy of the middle 80% of its filled states, over all its element's atoms, and its marks are the means around their 10% and 90% points. Its count includes its share of the bonds, so a formally empty shell has one too.", "Energies are from the valence-band top, and states are counted down to −12 eV, or −17 for K 3p, Mo 4d and Br 4p. A shell may have gaps between its marks, so its centre is a mean and needn't be a level. Weight in a distant band can pull a mark far out, and the centre too.", "The U lowers the filled states of the shell that it acts on and raises the empty ones, so these figures depend on its size.", "The shares of the highest filled and the lowest empty state are means over any states that are degenerate with them. Those within 0.3 eV can differ, since a flatter band nearby can outweigh that state.", "The rest of the states lies in shells that aren't named, such as most elements' outer s, or in no orbital, as between the atoms. Most metals' empty p shells aren't projected on, so their neighbours' counts and shares take in part of that weight.", "These states are calculated without spin–orbit coupling, which would split Br 4p.", "The remaining notes are on the crystal's structure and ground state.", "r²SCAN+U+rVV10 can choose the wrong magnetic order, or give one to a crystal that really has none."], "caution": "The crystal's structure or ground state is in some doubt; see the notes after the results.", "values": {"filled_shells": {"K 3p": {"electrons_per_atom": 6.0, "centre_eV": -12.41, "lower_mark_eV": -12.5, "upper_mark_eV": -12.4}, "Ag 4d": {"electrons_per_atom": 9.6, "centre_eV": -3.19, "lower_mark_eV": -4.3, "upper_mark_eV": -1.3}, "Mo 4d": {"electrons_per_atom": 4.6, "centre_eV": -2.63, "lower_mark_eV": null, "upper_mark_eV": -0.4}, "Br 4p": {"electrons_per_atom": 5.4, "centre_eV": -1.97, "lower_mark_eV": -3.8, "upper_mark_eV": -0.4}}, "shares_within_0.3_eV_of_the_valence_band_top_percent": {"Br 4p": 75, "Ag 4d": 14, "Mo 4d": 10, "the rest": 1}, "shares_within_0.3_eV_of_the_conduction_band_bottom_percent": {"Br 4p": 67, "Ag 4d": 28, "Mo 4d": 4, "the rest": 2}, "shares_of_the_highest_filled_state_percent": {"Br 4p": 73, "Mo 4d": 15, "Ag 4d": 11, "the rest": 1}, "shares_of_the_lowest_empty_state_percent": {"Br 4p": 65, "Ag 4d": 29, "Mo 4d": 3, "the rest": 3}}, "structure": {"cell": {"a": 7.112, "b": 11.626, "c": 14.016, "beta": 92.12}, "sites": [["K", "4a", 0, 0, 0], ["Ag", "4e", 0, 0.3239, 0.25], ["Mo", "4e", 0, 0.6598, 0.25], ["Br", "8f", 0.1287, 0.4911, 0.3614], ["Br", "8f", 0.1595, 0.1961, 0.8672], ["Br", "8f", 0.1936, 0.1666, 0.3481]], "relaxed_in": "r²SCAN+U+rVV10 (U = 2.7 eV on Mo)", "starting_structure": "a calculated one from the Alexandria database"}, "ground_state": {"method": "r²SCAN+U+rVV10", "program": "our DFT code", "energy_above_hull_meV_per_atom": 59, "magnetic_order": "antiferromagnetic"}, "notes_on_the_results": {"notes": ["Part of Mo 4d lies far down, among the s bands, which pull its lower mark down to −5.4 eV, so that isn't given as a value.", "The highest energy at which K 3p holds most of the states is −12.35 eV, and the next band begins 7.65 eV above that.", "The remaining notes are on the crystal's structure and ground state.", "The crystal's relaxation began in space group P-31c with 18 atoms in the primitive cell, and didn't keep that symmetry.", "Against the structure on which the magnetic orders were first compared, the lowest one's relaxation strains the crystal by up to 3.9% and shifts atoms by up to 0.24 Å.", "The electrons with a U may settle in several states, and this is the lowest that a search found in this cell.", "The gap in r²SCAN+U+rVV10 may be too narrow, but a U on Mo or W can also open a gap in a crystal that is really a metal."]}, "run_times": {"this_property": ["Our DFT code, r²SCAN+U+rVV10 single point with density of states (36 atoms, 36 k-points, 160-point k-mesh for the density of states, spin-polarised): 5.0 min on 16 vCPUs (Intel Xeon)."]}}